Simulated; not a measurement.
{"series": "V in place of Si at the dislocations of 3C-SiC", "what_changes": "the dislocation", "about": "These values are gathered from the members' own records, and the series may have further members that aren't given here. A pair of members is compared in the methods that have both. The methods disagree on it if two put it in opposite orders, each by more than any stated margin, and it's otherwise too close to tell if one is within that margin. Signs are counted likewise. A percentage is null where the mean size is within the margin. Agreement between methods doesn't show that they're right.", "quantities": [{"quantity": "the binding energy at the best place found, with the Fermi level at mid-gap unless a note says otherwise, in eV (positive for attraction)", "methods_and_checks": ["Plane-wave PAW DFT, on periodic arrays of dislocations 1 to 4 nm apart. r²SCAN relaxed the structures, and the other methods are single points. This kind of calculation missed its small check against measurements. In Si, r²SCAN binds neutral O 44% and neutral B 90% more strongly than measured, and neutral Au 53% more weakly, though measurements average over sites. A weaker check of sites, mostly against images of nitride alloys, passed with 9 of 10: in eight cases in GaN, AlN and diamond (four from one experiment) r²SCAN puts the solute on the observed side of the core, as its size alone would, and in GaN it picks the dislocation that gathers more Al, but not the one that gathers more Mg. Binding energies in other hosts, and the charge levels, are unchecked."], "members": [{"member": "90° Shockley partial (C core; double period)", "note": "Its charge is 0 at the core and +1 in the perfect crystal.", "r²SCAN": 0.71, "HSE06": 0.84, "dielectric-dependent r²SCAN hybrid": 0.92}, {"member": "90° Shockley partial (Si core; double period)", "note": "Its charge is 0 at the core and +1 in the perfect crystal.", "r²SCAN": 0.64, "HSE06": 0.77, "dielectric-dependent r²SCAN hybrid": 0.86}, {"member": "30° Shockley partial (C core)", "note": "Its charge is 0 at the core and +1 in the perfect crystal.", "r²SCAN": 0.57, "HSE06": 0.72, "dielectric-dependent r²SCAN hybrid": 0.79}, {"member": "30° Shockley partial (Si core)", "note": "Its charge is 0 at the core and +1 in the perfect crystal.", "r²SCAN": 0.46, "HSE06": 0.61, "dielectric-dependent r²SCAN hybrid": 0.69}, {"member": "Lomer edge dislocation (C core)", "note": "Its charge is 0 at the core and +1 in the perfect crystal. Its record lists doubts.", "r²SCAN": 0.78, "HSE06": 0.94, "dielectric-dependent r²SCAN hybrid": 1.03}, {"member": "Lomer edge dislocation (Si core)", "note": "Its charge is 0 at the core and +1 in the perfect crystal. Its record lists doubts.", "r²SCAN": 0.85, "HSE06": 1.01, "dielectric-dependent r²SCAN hybrid": 1.08}, {"member": "perfect screw dislocation (glide set)", "note": "Its charge is 0 at the core and +1 in the perfect crystal.", "r²SCAN": 0.97, "HSE06": 1.1, "dielectric-dependent r²SCAN hybrid": 1.18}], "agreement": {"margin": 0.03, "all methods": {"on_each_member's_sign": {"agree": 7, "disagree": 0}, "on_each_pair's_order": {"agree": 21, "disagree": 0}}, "HSE06 against r²SCAN": {"on_each_member's_sign": {"agree": 7, "disagree": 0}, "on_each_pair's_order": {"agree": 21, "disagree": 0}, "mean_difference": 0.144, "mean_absolute_difference_as_percent_of_the_mean_size": 20.3, "mean_absolute_difference_in_changes_between_members_as_percent_of_their_mean_size": 7.6}, "dielectric-dependent r²SCAN hybrid against r²SCAN": {"on_each_member's_sign": {"agree": 7, "disagree": 0}, "on_each_pair's_order": {"agree": 21, "disagree": 0}, "mean_difference": 0.224, "mean_absolute_difference_as_percent_of_the_mean_size": 31.5, "mean_absolute_difference_in_changes_between_members_as_percent_of_their_mean_size": 7.6}}}]}